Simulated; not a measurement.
{"formula": "C6H17GeN3S3", "space_group": "P-1", "property": "relaxed structure and formation energy", "method": {"name": "r²SCAN+rVV10", "program": "dft", "known_error": "On molecular and organic crystals with hydrogen in our tests, none with a Hubbard U, it put 14 formation energies 0.1 eV per atom below their measured enthalpies, and made volumes 5% too small, on average. Its competing phases and elements may have used any of our builds. Put on one zero, their energies agreed within 0.13 meV per atom in nine of ten, but about one magnetic run in fifty ended in another state."}, "notes": ["The hull is built from a list of measured and predicted phases of these elements, in the same method. Most of those were relaxed by a learned potential and then loosely by DFT, which in a few left the potential's cell as it was.", "The formation energy leaves out zero-point energy, which matters with so much hydrogen, and in our tests those of compounds rich in N–H bonds lay 0.06 to 0.19 eV per atom below their measured enthalpies.", "The cohesive energy is relative to free atoms, and not to free molecules.", "An organic compound can lie far above the hull and still keep, since its bonds change only over high barriers.", "The groups are judged by their atoms' distances, and leave out bonds to metals.", "A label such as N1 counts that element's sites, in the structure's order.", "Our list of phases has no other structure of this formula, so none was compared.", "In a crystal of molecules, the gap in r²SCAN+rVV10 was typically 35 to 45% narrower than by G₀W₀ in our tests."], "structure": {"cell": {"a": 7.407, "b": 8.076, "c": 10.282, "alpha": 73.72, "beta": 76.42, "gamma": 89.21}, "sites": [["N", "2i", 0.0542, 0.2967, 0.1547], ["N", "2i", 0.1741, 0.9342, 0.2774], ["N", "2i", 0.3477, 0.6932, 0.4653], ["H", "2i", 0.0399, 0.609, 0.8287], ["H", "2i", 0.038, 0.8888, 0.1296], ["H", "2i", 0.0709, 0.2158, 0.6081], ["H", "2i", 0.0772, 0.5851, 0.5652], ["H", "2i", 0.104, 0.6694, 0.31], ["H", "2i", 0.1179, 0.8466, 0.9121], ["H", "2i", 0.1395, 0.9117, 0.7296], ["H", "2i", 0.1309, 0.3429, 0.0512], ["H", "2i", 0.1429, 0.2856, 0.2212], ["H", "2i", 0.114, 0.8052, 0.558], ["H", "2i", 0.2164, 0.0543, 0.0619], ["H", "2i", 0.3742, 0.5957, 0.4156], ["H", "2i", 0.4178, 0.8306, 0.1796], ["H", "2i", 0.4004, 0.6554, 0.554], ["H", "2i", 0.4062, 0.1612, 0.6504], ["H", "2i", 0.4418, 0.0466, 0.1831], ["H", "2i", 0.4174, 0.9536, 0.4347], ["Ge", "2i", 0.4657, 0.5152, 0.8512], ["C", "2i", 0.0404, 0.8706, 0.8313], ["C", "2i", 0.0791, 0.7699, 0.3655], ["C", "2i", 0.1021, 0.996, 0.1523], ["C", "2i", 0.1428, 0.71, 0.4996], ["C", "2i", 0.3752, 0.9197, 0.2437], ["C", "2i", 0.4457, 0.8604, 0.3744], ["S", "2i", 0.2274, 0.3939, 0.8184], ["S", "2i", 0.3494, 0.3443, 0.3455], ["S", "2i", 0.3767, 0.6695, 1.0075]], "relaxed_in": "r²SCAN+rVV10", "before_relaxation": {"source": "a measured one from the Crystallography Open Database", "space_group": "P-1", "cell": {"a": 7.498, "b": 8.271, "c": 10.418, "alpha": 72.16, "beta": 78.32, "gamma": 89.79}, "sites": [["N", "2i", 0.0586, 0.2946, 0.1526], ["N", "2i", 0.1767, 0.937, 0.2756], ["N", "2i", 0.3464, 0.6903, 0.4638], ["H", "2i", 0.0236, 0.6318, 0.8323], ["H", "2i", 0.0394, 0.9045, 0.1375], ["H", "2i", 0.0512, 0.203, 0.6096], ["H", "2i", 0.0828, 0.6114, 0.5584], ["H", "2i", 0.0912, 0.6921, 0.322], ["H", "2i", 0.1075, 0.8511, 0.9044], ["H", "2i", 0.1192, 0.9095, 0.7445], ["H", "2i", 0.127, 0.3366, 0.068], ["H", "2i", 0.1293, 0.277, 0.2141], ["H", "2i", 0.1301, 0.8008, 0.5475], ["H", "2i", 0.1969, 0.0485, 0.0721], ["H", "2i", 0.362, 0.6066, 0.4249], ["H", "2i", 0.3861, 0.8237, 0.1926], ["H", "2i", 0.3903, 0.6579, 0.5415], ["H", "2i", 0.4234, 0.1728, 0.6586], ["H", "2i", 0.4362, 0.0133, 0.1788], ["H", "2i", 0.4419, 0.9364, 0.4116], ["Ge", "2i", 0.4655, 0.515, 0.8521], ["C", "2i", 0.0363, 0.8689, 0.8338], ["C", "2i", 0.0776, 0.7785, 0.3681], ["C", "2i", 0.0994, 0.9992, 0.152], ["C", "2i", 0.1486, 0.7172, 0.4988], ["C", "2i", 0.3707, 0.9083, 0.2405], ["C", "2i", 0.4491, 0.8488, 0.3669], ["S", "2i", 0.224, 0.405, 0.8194], ["S", "2i", 0.3491, 0.3553, 0.3412], ["S", "2i", 0.3931, 0.6731, 0.9966]]}}, "values": {"formation_energy_eV_per_atom": -0.218, "energy_above_hull_meV_per_atom": 87, "cohesive_energy_eV_per_atom": 4.01, "band_gap_eV": 3.22, "gap_is_direct": false, "least_direct_gap_eV": 3.28, "density_g_per_cm3": 1.74, "volume_Å3_per_atom": 9.55, "magnetic_order": "none", "covalent_groups_of_non_metals_per_formula_unit": {"C6H17N3": 1}, "dimensions_of_bonding": 0, "is_polar": false, "nearest_neighbours_Å": {"N–H": 1.04, "H–C": 1.09, "N–C": 1.46, "Ge–S": 2.17}, "neighbours": {"N1": "3 H (1 at 1.04 and 2 at 1.05 Å) and 1 C at 1.49 Å", "N2": "3 C at 1.46 Å", "N3": "2 H at 1.04 and 1.05 Å (107° apart) and 2 C at 1.49 Å (C–N–C 111°)", "H1 and H8": "1 N at 1.05 Å, facing 1 S at 2.22 to 2.25 Å (N–H···S 162 to 174°)", "H2, H3, H4, H5, H6, H7, H10, H11, H13, H15, H16 and H17": "1 C at 1.09 to 1.11 Å", "H9, H12 and H14": "1 N at 1.04 to 1.05 Å, facing 1 S at 2.32 to 2.36 Å (N–H···S 148 to 164°)", "Ge": "4 S (2 at 2.17, 1 at 2.27 and 1 at 2.29 Å) [GeS₄ tetrahedron, angles 92 to 115°]", "C1, C2, C3, C4, C5 and C6": "2 H at 1.09 to 1.11 Å (107 to 111° apart), 1 N at 1.46 to 1.49 Å and 1 C at 1.51 Å (N–C–C 109 to 111°)", "S1 and S2": "1 Ge at 2.17 Å", "S3": "2 Ge at 2.27 and 2.29 Å (88° apart)"}, "shortest_distances_of_other_pairs_Å": {"Ge–Ge": 3.16}, "lowest_mixture_of_other_formulas": [{"formula": "(NH4)2Ge(NH3)S3·2NH3", "space_group": "P-1", "share_of_atoms": 0.49, "formation_energy_eV_per_atom": -0.414, "structure_is_by_analogy": true}, {"formula": "CH4", "space_group": "I-43m", "share_of_atoms": 0.279, "formation_energy_eV_per_atom": -0.258, "structure_is_from": "the Materials Project"}, {"formula": "C", "share_of_atoms": 0.144}, {"formula": "GeS2", "space_group": "I-42d", "share_of_atoms": 0.043, "formation_energy_eV_per_atom": -0.399, "structure_is_from": "the Materials Project"}, {"formula": "(NH4)2S5", "space_group": "P2_1/c", "share_of_atoms": 0.043, "formation_energy_eV_per_atom": -0.3, "structure_is_from": "the Materials Project"}], "energy_above_that_mixture_meV_per_atom": 87}, "measured": ["Measured at an unlisted temperature: a = 7.498 Å, b = 8.271 Å, c = 10.418 Å, α = 72.16°, β = 78.32° and γ = 89.79° (Zhang et al., Acta Crystallographica E, 2012; COD 2235162). The relaxed volume is 4.7% smaller. In the measured cell, the relaxed fractional coordinates put every atom but H within 0.15 Å of its measured place, and every H within 0.34 Å. A measured place of H is often rough, above all where it was found with X-rays, which hardly see H and put it too near the atom that it is bonded to."], "notes_on_the_results": {"notes": ["DFT reaches this structure both by itself and after a learned potential has taken the relaxation's first steps. No distortion of lower symmetry was looked for, except any that an order of spins or orbitals brings, so the crystal may be unstable against one.", "Through its 4 S, Ge shares an edge with 1 Ge. That count leaves out N and C.", "The strongest bonds, judged by their lengths, form separate C₆H₁₇N₃ and Ge₂S₆ groups, and the shortest contact between those is H–H at 2.21 Å. That joins two of one kind of part, and not parts of different kinds. Between atoms other than H it is N–S at 3.26 Å.", "The formation energy is relative to N₂ molecules, H₂ molecules, diamond Ge, graphite and orthorhombic S₈.", "No moments survive from a start with parallel spins.", "The band gap is indirect, from the zone-boundary point k = (0, 0.5, 0) to the zone-boundary point k = (0.5, 0, 0.5). The least direct gap lies at the zone-boundary point k = (0.5, 0, 0.5). Here k is in the reciprocal axes of the conventional cell."]}, "run_times": {"relaxation_and_ground_state": ["The learned potential PET-MAD, first guess at the structure, which DFT may not use (60 atoms): 24 s on 4 vCPUs (Intel Xeon).", "r²SCAN+rVV10 single point, 2 runs (60 atoms, 18 k-points, spin-polarised): 13 to 14 s each on 16 vCPUs (AMD EPYC).", "r²SCAN+rVV10 relaxation, 4 runs (60 atoms): from 16 s (12 k-points, 9 steps) to 37 s (18 k-points, 13 steps) on 16 vCPUs (AMD EPYC), summing to 95 s.", "r²SCAN+rVV10 single point with band energies, 3 runs (60 atoms, 18 k-points): from 13 s (bands at 30 k-points) to 22 s (bands at 82 k-points) on 16 vCPUs (AMD EPYC), summing to 49 s.", "Together these used 47 vCPU-minutes."]}}